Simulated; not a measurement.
{"formula": "Co4Rh3", "space_group": "I4/mmm", "property": "magnetic ground state among collinear orders", "method": {"name": "r²SCAN", "program": "dft", "known_error": "On metals of V to Ni other than oxides and halides in our tests, it told rightly whether a magnet has a net moment or is an antiferromagnet in 82 of 96, made strong magnets' net moments 14% too large on average, and gave moments to 13 of 22 that have no magnetic order. Its competing phases and elements may have used any of our builds. Put on one zero, their energies agreed within 0.13 meV per atom in nine of ten, but about one magnetic run in fifty ended in another state."}, "notes": ["The moments are spins alone, and a site's is that within a sphere whose radius is about 0.4 of its atom's shortest bond.", "A label such as Co1 counts that element's sites, in the structure's order.", "Moments that are too large can reverse the polarisation's sign, as they do in iron.", "r²SCAN puts the magnetic metals Cr, Fe and Co too low in energy beside many of their compounds, so one that has been made can seem unstable, most of all where that element is among its competing phases.", "In our tests r²SCAN made most magnetic metals' net moments too large, a few by over half. A weak moment can be several times too large, and even a large one may not be real."], "caution": "Some of these results are doubtful; see the notes after them.", "structure": {"cell": {"a": 2.632, "c": 24.945}, "sites": [["Co", "4e", 0, 0, 0.1378], ["Co", "4e", 0, 0, 0.4273], ["Rh", "2a", 0, 0, 0], ["Rh", "4e", 0, 0, 0.2905]], "relaxed_in": "r²SCAN", "starting_structure": "a calculated one from the Alexandria database"}, "values": {"magnetic_order": "ferromagnetic", "kind_of_order_is_decided_in_this_method": true, "net_moment_μB_per_formula_unit": 10.4, "magnetisation_T": 1.4, "site_moments_μB": {"Co1": 2.1, "Co2": 2.09, "Rh1": 0.85, "Rh2": 0.86}, "spin_polarisation_at_fermi_level_percent": -58, "list_of_orders": [{"order": "parallel spins", "energy_meV_per_magnetic_atom": 0}, {"order": "spins opposed in none of the Co1–Co2 pairs at 2.47 Å, all of the Rh2–Rh2 pairs at 2.75 Å and none of the Co2–Co2 pairs at 3.62 Å (0.6 to 0.9 μB on Rh)", "energy_meV_per_magnetic_atom": 8.5}, {"order": "spins opposed in none of the Co1–Co2 pairs at 2.47 Å, all of the Rh2–Rh2 pairs at 2.75 Å and all of the Co2–Co2 pairs at 3.62 Å (0.6 μB on only 2/3 of the Rh)", "energy_meV_per_magnetic_atom": 47}, {"order": "spins opposed in all of the Co1–Co2 pairs at 2.47 Å, none of the Rh2–Rh2 pairs at 2.75 Å and none of the Co2–Co2 pairs at 3.62 Å", "energy_meV_per_magnetic_atom": 251}]}, "ground_state": {"method": "r²SCAN", "program": "dft", "energy_above_hull_meV_per_atom": 66}, "notes_on_the_results": {"notes": ["By their coarse meshes of k-points, the list's energies can be several meV off.", "The polarisation is averaged over about 0.1 eV, and is negative since it favours the minority spin.", "This is the lowest state found from 37 collinear starts. The list's distances and energies, per Co, are from rougher runs with fewer k-points, on the structure relaxed from parallel spins. With the two compared states relaxed and with the full k-points, the best other state lies 5.3 meV per Co higher. The list leaves out further states, from +249 up.", "The ground state leaves out spin–orbit coupling, which is strong on Rh, and can change or remove the moments, and with them the order and any gap."]}}